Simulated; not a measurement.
{"material": "amorphous SiO₂/largely crystalline HfO₂ with an oxide layer of 75% Sc and 25% Ge", "family": "dipole layers between amorphous silica and largely crystalline hafnia", "design": {"dopant": "Ge", "codopant": "Sc", "share": 75}, "added_cations_1e14_per_cm2": {"Ge": 1.81, "Sc": 5.44}, "method": "Learned potentials made this structure. NEP89 quenched the two films, and PET-MAD relaxed them, and then, with every mass set to 25 u, melted the middle of the stack at 5000 K, held it at 3200 K for 4.5 ps, cooled it to 1400 K in 9 ps and then to 100 K, and relaxed it. r²SCAN at 500 eV (PAW, Γ point, dipole correction) then relaxed it for up to 12 steps, towards 0.12 eV/Å. Atoms tagged 0 stayed where the potentials put them, and those tagged 2 moved as one body. The undoped stacks' and crystalline oxides' values were calculated beforehand in the DFT code, with the same PAW files. A threshold shift is the vacuum step of a blank, which is the same stack with a layer of HfO₂, less this stack's.", "check_against_measurements": "This method missed its check: for six elements, differences between mean shifts were 0.32 V off, where 0.25 was allowed and predicting no change gives 0.44. That supports a large change's direction, and not its size. The other quantities are unchecked. No measured shift was compared for Ge. Measured with Sc alone, in other stacks: −0.05 V for a whole film of its oxide, with fixed charge taken out (Adachi et al., ECS Transactions 11(4), 157, 2007).", "limits": "There is no silicon channel, gate metal or fixed charge, and the layer was put at the interface by hand. The potentials have no explicit long-range electrostatics. PET-MAD's energies favour large dipoles more than r²SCAN's do, so it probably exaggerates differences between layers. The slab's free faces can set its gap. The melt's height is fixed by an assumed volume for each oxide, which the added thickness mostly repeats.", "note": "This is one small glass. Its step scatters from glass to glass by 0.6 to 1.2 V, depending on the layer, so only the mean of many is a prediction. A state's shares are as the DFT code divides it among the atoms, and another division would give other shares.", "zero_of_the_shifts": "The blank only adds HfO₂ to HfO₂, which should shift nothing, yet its vacuum step lies 0.26 ± 0.05 V from that of the stack with no layer, for an unknown cause. So the zero of these shifts is unsure by about that much, and those from the blank were mostly more negative than the measured ones. This layer's mean shift is negative from the blank and positive from the stack with no layer, so the calculation doesn't show which way it moves a threshold.", "threshold_shift_of_all_cells_V": {"mean": -0.05, "standard_error": 0.074, "cells": 128, "mean_from_the_stack_with_no_layer": 0.215}, "r2SCAN": {"vacuum_step_hafnia_less_silica_eV": -0.774, "slab_gap_eV": 3.991, "highest_filled_state_shares": {"Si": 0.0, "O": 0.94, "Hf": 0.04, "Sc": 0.01, "Ge": 0.0}, "lowest_empty_state_shares": {"Si": 0.0, "O": 0.42, "Hf": 0.37, "Sc": 0.17, "Ge": 0.04}, "threshold_shift_V": -1.368, "largest_force_left_eV_per_angstrom": 0.119, "dopants": {"Ge": {"effective_coordination_number": 4.4, "oxygen_bond_angstrom": 1.804, "share_of_its_oxygens_on_Si": 0.11, "share_of_its_oxygens_on_Hf": 0.67}, "Sc": {"effective_coordination_number": 5.03, "oxygen_bond_angstrom": 2.095, "share_of_its_oxygens_on_Si": 0.35, "share_of_its_oxygens_on_Hf": 0.57}}, "Si_O_Si_bridges": 43, "oxygens_on_one_Si": 10, "O_O_bonds": 0}, "structure_from_the_learned_potentials": {"cell_angstrom": [10.5, 10.5, 29.0], "elements": "Si Si O O O Si O Si Si O O Si O O Si O O O O O O Si O O Si Si Si Si O O O Si O O O O Si O Si O O O O O Si O O O Si O O Si O Si O O Si O O O Si O Si O O O O O Si O Si O Hf O Hf O O O O O O O O O Hf Hf Hf Hf O O O O O O O Hf Hf Hf O O O O O Hf Hf O O O O Hf O Hf O O O Hf O Hf Hf O Hf O O Hf O O O O Hf Hf Hf O Hf O O O O O Hf O Hf O O O Sc O Sc O O O O O O Sc Sc O O Sc O Ge O O O Ge Sc", "tags": "110100111011100001001011010000100110001000000011011111000101111100111011111111111121212121222112112221222221222212122122121212212121112121111222111111111111111111111", "positions_angstrom": [[9.197, 5.901, 12.176], [6.722, 8.189, 9.403], [6.332, 1.3, 5.32], [4.574, 4.671, 12.229], [5.314, 8.679, 8.527], [4.929, 1.329, 6.173], [4.128, 2.039, 11.777], [7.859, 3.651, 10.659], [5.748, 9.79, 14.218], [9.841, 3.925, 7.047], [3.87, 7.233, 13.057], [10.25, 0.11, 12.507], [0.928, 3.44, 11.5], [1.359, 10.039, 5.566], [8.41, 9.022, 7.514], [3.289, 8.158, 5.746], [5.456, 6.79, 6.543], [7.996, 4.933, 11.655], [3.045, 9.826, 7.759], [9.927, 9.384, 7.085], [4.002, 6.395, 10.446], [8.284, 3.799, 7.508], [2.654, 10.206, 12.123], [5.645, 3.026, 16.272], [10.483, 0.13, 6.211], [0.109, 8.406, 14.653], [7.74, 1.018, 6.094], [6.879, 6.454, 7.237], [4.402, 2.863, 6.253], [0.426, 1.409, 7.081], [0.344, 0.844, 11.135], [3.821, 6.833, 6.526], [3.861, 0.31, 5.483], [2.145, 5.56, 12.249], [5.842, 2.971, 13.586], [8.003, 7.577, 6.909], [0.567, 2.962, 7.473], [3.082, 6.84, 8.004], [0.097, 2.365, 10.59], [7.867, 2.301, 7.08], [8.279, 9.181, 9.106], [9.19, 0.723, 5.34], [6.716, 6.516, 8.856], [3.444, 5.372, 5.899], [4.472, 10.071, 8.532], [1.948, 3.514, 6.898], [9.926, 5.384, 13.52], [4.353, 0.013, 10.102], [2.856, 9.693, 6.129], [9.019, 2.563, 10.943], [6.37, 3.092, 10.96], [3.288, 5.742, 9.144], [6.701, 8.473, 11.001], [5.22, 3.194, 12.102], [8.104, 3.951, 9.1], [0.556, 2.949, 9.091], [3.469, 4.04, 6.849], [4.706, 8.767, 14.958], [7.447, 10.14, 6.876], [0.332, 9.179, 13.177], [3.756, 6.048, 12.023], [5.004, 10.324, 12.853], [1.152, 4.975, 11.063], [4.187, 2.24, 18.046], [3.98, 4.497, 8.354], [5.157, 0.792, 7.707], [1.868, 5.2, 9.658], [8.744, 10.086, 12.062], [4.007, 0.407, 11.65], [7.414, 4.981, 6.812], [7.794, 8.77, 12.225], [8.645, 7.406, 12.309], [7.77, 6.705, 19.346], [2.242, 2.48, 16.147], [7.63, 1.347, 19.568], [2.992, 5.338, 15.536], [9.426, 0.284, 19.359], [3.973, 4.937, 18.029], [9.436, 7.415, 15.086], [1.018, 0.407, 17.705], [2.39, 2.577, 20.014], [9.32, 2.709, 20.03], [2.374, 9.589, 23.672], [5.884, 7.965, 19.903], [2.372, 2.905, 22.146], [2.036, 4.342, 17.096], [5.872, 8.154, 22.152], [9.442, 9.798, 17.602], [4.122, 6.751, 21.666], [4.165, 10.18, 17.82], [9.374, 9.585, 23.677], [7.622, 9.273, 21.859], [2.372, 1.529, 23.619], [9.284, 7.85, 20.123], [1.46, 5.457, 18.634], [4.124, 0.24, 23.244], [2.236, 9.189, 18.251], [0.841, 1.051, 15.587], [2.373, 6.78, 23.622], [0.623, 9.272, 21.856], [0.625, 6.752, 21.665], [5.923, 0.117, 19.79], [0.622, 4.023, 21.854], [5.872, 2.906, 22.146], [7.624, 0.238, 23.245], [2.37, 4.338, 23.673], [7.621, 6.753, 21.666], [3.155, 7.558, 17.496], [4.121, 1.502, 21.662], [7.623, 5.489, 23.245], [0.625, 1.501, 21.661], [9.373, 2.905, 22.146], [0.464, 4.916, 15.908], [5.874, 4.334, 23.676], [5.855, 2.652, 19.988], [4.122, 5.489, 23.247], [7.624, 1.501, 21.662], [6.076, 9.235, 18.256], [0.623, 5.488, 23.244], [9.373, 6.776, 23.619], [0.722, 1.579, 19.467], [4.123, 4.023, 21.858], [2.441, 7.816, 19.916], [9.373, 8.155, 22.15], [0.254, 3.167, 18.059], [4.126, 9.275, 21.855], [9.373, 1.525, 23.615], [0.386, 8.348, 18.183], [2.374, 8.156, 22.149], [4.047, 1.096, 19.654], [0.624, 0.24, 23.242], [5.952, 5.699, 15.136], [4.274, 6.678, 19.067], [7.705, 2.927, 18.12], [5.872, 9.583, 23.68], [2.333, 0.027, 19.797], [9.373, 4.336, 23.674], [7.955, 8.354, 18.008], [5.606, 3.741, 18.299], [6.112, 5.417, 19.338], [0.516, 6.829, 19.6], [5.874, 1.523, 23.614], [7.623, 4.023, 21.856], [5.87, 6.774, 23.621], [9.079, 5.486, 15.565], [1.582, 7.658, 14.634], [4.026, 1.25, 16.253], [5.998, 0.507, 15.284], [10.318, 5.865, 10.997], [7.977, 3.676, 15.211], [2.629, 0.087, 15.185], [7.359, 0.303, 17.708], [7.042, 8.999, 13.651], [2.946, 9.064, 13.703], [1.452, 5.685, 14.329], [0.1, 9.56, 15.778], [0.002, 1.14, 13.742], [7.571, 1.778, 16.197], [9.375, 1.098, 16.376], [9.263, 4.012, 18.621], [8.52, 5.382, 17.575], [5.523, 7.376, 17.524], [9.394, 5.363, 19.811], [6.267, 4.035, 14.918], [4.424, 6.884, 15.839]]}, "structure_after_r2SCAN": {"cell_angstrom": [10.5, 10.5, 29.0], "elements": "Si Si O O O Si O Si Si O O Si O O Si O O O O O O Si O O Si Si Si Si O O O Si O O O O Si O Si O O O O O Si O O O Si O O Si O Si O O Si O O O Si O Si O O O O O Si O Si O Hf O Hf O O O O O O O O O Hf Hf Hf Hf O O O O O O O Hf Hf Hf O O O O O Hf Hf O O O O Hf O Hf O O O Hf O Hf Hf O Hf O O Hf O O O O Hf Hf Hf O Hf O O O O O Hf O Hf O O O Sc O Sc O O O O O O Sc Sc O O Sc O Ge O O O Ge Sc", "tags": "110100111011100001001011010000100110001000000011011111000101111100111011111111111121212121222112112221222221222212122122121212212121112121111222111111111111111111111", "positions_angstrom": [[9.166, 5.833, 12.044], [6.712, 8.181, 9.379], [6.332, 1.3, 5.32], [4.527, 4.58, 12.123], [5.314, 8.679, 8.527], [4.929, 1.329, 6.173], [4.062, 1.999, 11.732], [7.83, 3.581, 10.631], [5.783, 9.759, 14.07], [9.841, 3.925, 7.047], [3.88, 7.088, 13.075], [10.263, 0.026, 12.32], [0.937, 3.382, 11.472], [1.359, 10.039, 5.566], [8.41, 9.022, 7.514], [3.289, 8.158, 5.746], [5.456, 6.79, 6.543], [7.928, 4.851, 11.647], [3.045, 9.826, 7.759], [9.927, 9.384, 7.085], [4.004, 6.391, 10.422], [8.284, 3.799, 7.508], [2.641, 10.146, 12.053], [5.719, 3.043, 16.04], [10.483, 0.13, 6.211], [0.101, 8.354, 14.44], [7.74, 1.018, 6.094], [6.879, 6.454, 7.237], [4.402, 2.863, 6.253], [0.426, 1.409, 7.081], [0.35, 0.772, 10.954], [3.821, 6.833, 6.526], [3.861, 0.31, 5.483], [2.107, 5.549, 12.123], [5.914, 2.889, 13.409], [8.003, 7.577, 6.909], [0.567, 2.962, 7.473], [3.082, 6.84, 8.004], [0.087, 2.325, 10.554], [7.867, 2.301, 7.08], [8.279, 9.181, 9.106], [9.19, 0.723, 5.34], [6.716, 6.516, 8.856], [3.444, 5.372, 5.899], [4.472, 10.071, 8.532], [1.948, 3.514, 6.898], [9.971, 5.35, 13.35], [4.343, 0.018, 10.068], [2.856, 9.693, 6.129], [9.011, 2.517, 10.93], [6.325, 3.009, 10.818], [3.281, 5.738, 9.129], [6.651, 8.455, 10.967], [5.199, 3.12, 11.981], [8.104, 3.951, 9.1], [0.556, 2.949, 9.091], [3.469, 4.04, 6.849], [4.756, 8.742, 14.809], [7.447, 10.14, 6.876], [0.308, 9.076, 12.95], [3.738, 5.969, 11.97], [5.039, 10.272, 12.708], [1.111, 4.908, 10.969], [4.223, 2.185, 17.76], [3.98, 4.497, 8.354], [5.157, 0.792, 7.707], [1.865, 5.164, 9.592], [8.74, 10.04, 11.895], [3.979, 0.374, 11.598], [7.414, 4.981, 6.812], [7.808, 8.726, 12.118], [8.634, 7.346, 12.142], [7.815, 6.629, 19.052], [2.313, 2.428, 15.846], [7.681, 1.26, 19.271], [3.05, 5.261, 15.326], [9.477, 0.211, 19.072], [4.008, 4.864, 17.806], [9.439, 7.369, 14.9], [1.073, 0.346, 17.423], [2.442, 2.508, 19.692], [9.386, 2.632, 19.732], [2.428, 9.51, 23.36], [5.925, 7.897, 19.6], [2.426, 2.825, 21.835], [2.112, 4.248, 16.886], [5.925, 8.074, 21.841], [9.468, 9.717, 17.33], [4.176, 6.671, 21.355], [4.216, 10.116, 17.547], [9.427, 9.506, 23.365], [7.675, 9.193, 21.548], [2.425, 1.449, 23.307], [9.33, 7.792, 19.803], [1.494, 5.386, 18.374], [4.178, 0.16, 22.932], [2.297, 9.124, 17.94], [0.865, 1.029, 15.38], [2.426, 6.7, 23.31], [0.676, 9.193, 21.545], [0.679, 6.672, 21.354], [5.982, 0.03, 19.49], [0.676, 3.943, 21.542], [5.926, 2.826, 21.835], [7.677, 0.159, 22.933], [2.424, 4.258, 23.362], [7.674, 6.673, 21.354], [3.216, 7.487, 17.203], [4.175, 1.422, 21.351], [7.676, 5.409, 22.934], [0.678, 1.421, 21.349], [9.426, 2.825, 21.835], [0.513, 4.871, 15.73], [5.927, 4.254, 23.364], [5.9, 2.561, 19.696], [4.176, 5.409, 22.936], [7.677, 1.421, 21.35], [6.117, 9.156, 17.945], [0.677, 5.409, 22.933], [9.427, 6.696, 23.308], [0.782, 1.492, 19.177], [4.176, 3.944, 21.547], [2.496, 7.754, 19.608], [9.426, 8.075, 21.839], [0.317, 3.088, 17.763], [4.179, 9.196, 21.544], [9.426, 1.445, 23.304], [0.446, 8.286, 17.869], [2.427, 8.076, 21.838], [4.109, 1.008, 19.351], [0.677, 0.16, 22.931], [6.062, 5.671, 14.824], [4.318, 6.62, 18.79], [7.761, 2.864, 17.854], [5.926, 9.503, 23.369], [2.384, -0.05, 19.502], [9.427, 4.256, 23.362], [7.992, 8.28, 17.705], [5.657, 3.689, 18.048], [6.16, 5.354, 19.068], [0.566, 6.778, 19.3], [5.927, 1.444, 23.302], [7.677, 3.944, 21.545], [5.923, 6.695, 23.31], [9.132, 5.43, 15.354], [1.581, 7.631, 14.476], [4.06, 1.208, 15.999], [6.017, 0.497, 15.096], [10.24, 5.733, 10.824], [8.065, 3.626, 14.962], [2.641, -0.018, 15.035], [7.41, 0.231, 17.42], [7.106, 8.984, 13.564], [2.964, 8.998, 13.621], [1.489, 5.652, 14.186], [0.079, 9.543, 15.512], [0.029, 1.066, 13.528], [7.626, 1.741, 15.956], [9.42, 1.08, 16.145], [9.325, 3.934, 18.353], [8.548, 5.311, 17.325], [5.586, 7.281, 17.236], [9.45, 5.293, 19.533], [6.362, 4.002, 14.683], [4.492, 6.793, 15.55]]}, "run_times": ["melt and quench of 2 cells with the learned potential PET-MAD, 64 runs (165 atoms): 1,991 to 5,880 s each on 4 vCPUs (AMD EPYC, Intel Xeon).", "r²SCAN relaxation, 128 runs (165 atoms): 129 to 1,307 s each on 16 vCPUs (AMD EPYC, Intel Xeon).", "HSE06 single point, 4 runs (165 atoms): 437 to 1,139 s each on 16 vCPUs (AMD EPYC, Intel Xeon)."]}